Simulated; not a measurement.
{"formula": "K2MgHfSe4", "space_group": "P2/m", "property": "orbital make-up of the electronic states", "method": {"name": "r²SCAN+rVV10, with Löwdin's projections of the states", "program": "our DFT code", "known_error": "In our tests on 61 crystals, our DFT code and VASP agreed within 0.05 eV on a centre and 1 point on a share nine times in ten, but another choice of orbitals often changes a share by 10 to 60% of itself, and typically moves a centre by 0.1 eV, or by 0.3 for an early metal's d and 0.7 for a metal's p."}, "notes": ["Our DFT code projects the states on free atoms' orbitals, made orthogonal by Löwdin's method, and our own script averages over energy, so counts and shares are approximate.", "A shell's centre is the mean energy of the middle 80% of its filled states, over all its element's atoms, and its marks are the means around their 10% and 90% points. Its count includes its share of the bonds, so a formally empty shell has one too.", "Energies are from the valence-band top, and states are counted down to −17 eV. A shell may have gaps between its marks, so its centre is a mean and needn't be a level. Weight in a distant band can pull a mark far out, and the centre too.", "The shares of the highest filled and the lowest empty state are means over any states that are degenerate with them. Those within 0.3 eV can differ, since a flatter band nearby can outweigh that state.", "The rest of the states lies in shells that aren't named, such as most elements' outer s, or in no orbital, as between the atoms. Most metals' empty p shells aren't projected on, so their neighbours' counts and shares take in part of that weight.", "These states are calculated without spin–orbit coupling, which would split Hf 5d and Se 4p.", "The remaining notes are on the crystal's structure and ground state.", "The gap in r²SCAN+rVV10 is typically 20 to 30% too narrow, by our tests.", "With spin–orbit coupling a gap in r²SCAN+rVV10 is usually too narrow, so it needn't be nearer the real one than the gap without."], "caution": "The crystal's structure or ground state is in some doubt; see the notes after the results.", "structure": {"cell": {"a": 6.902, "b": 3.96, "c": 7.836, "beta": 107.08}, "sites": [["K", "1a", 0, 0, 0], ["K", "1e", 0.5, 0.5, 0], ["Mg", "1f", 0, 0.5, 0.5], ["Hf", "1g", 0.5, 0, 0.5], ["Se", "2m", 0.2397, 0, 0.6936], ["Se", "2n", 0.2752, 0.5, 0.3007]], "relaxed_in": "r²SCAN+rVV10", "starting_structure": "a calculated one from the Alexandria database"}, "values": {"filled_shells": {"K 3p": {"electrons_per_atom": 6.0, "centre_eV": -13.58, "lower_mark_eV": -13.9, "upper_mark_eV": -13.1}, "Hf 5d": {"electrons_per_atom": 2.5, "centre_eV": null, "lower_mark_eV": null, "upper_mark_eV": -1.4}, "Se 4p": {"electrons_per_atom": 5.0, "centre_eV": -1.97, "lower_mark_eV": -3.6, "upper_mark_eV": -0.6}}, "shares_within_0.3_eV_of_the_valence_band_top_percent": {"Se 4p": 96, "Hf 5d": 1, "the rest": 2}, "shares_within_0.3_eV_of_the_conduction_band_bottom_percent": {"Hf 5d": 78, "Se 4p": 9, "the rest": 13}, "shares_of_the_highest_filled_state_percent": {"Se 4p": 98, "the rest": 2}, "shares_of_the_lowest_empty_state_percent": {"Hf 5d": 80, "Se 4p": 5, "the rest": 15}}, "ground_state": {"method": "r²SCAN+rVV10", "program": "our DFT code", "energy_above_hull_meV_per_atom": 10, "magnetic_order": "none"}, "notes_on_the_results": {"notes": ["Part of Hf 5d lies far down, among the s bands, which pull its lower mark down to −10.3 eV, and can pull its centre too, which comes out at −3.26 eV, so neither is given as a value.", "The highest energy at which K 3p holds most of the states is −13.21 eV, and the next band begins 0.10 eV above that.", "The remaining notes are on the crystal's structure and ground state.", "The crystal lies 10 meV per atom above another structure of this formula, one from our own calculations in space group C2/c."]}, "run_times": {"this_property": ["Our DFT code, r²SCAN+rVV10 single point with density of states (8 atoms, 112 k-points, 1,008-point k-mesh for the density of states): 45 s on 16 vCPUs (Intel Xeon)."]}}